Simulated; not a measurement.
{"formula": "Na2Pb2USe6", "space_group": "C2/m", "property": "electric field gradients and quadrupole couplings", "method": {"name": "r²SCAN+rVV10", "program": "dft", "known_error": "In our tests on 74 crystals, 83 quadrupole couplings of various elements lay typically 10% from the measured ones, and within 25% four times in five, though small ones can be far off."}, "notes": ["The gradients are for atoms at rest. Vzz is the tensor's principal value of largest size. A coupling is the size of eQVzz/h, for the isotope's tabulated quadrupole moment Q (Stone, IAEA, INDC(NDS)-0833, 2021). A site's number counts its element's sites in the structure's order.", "Spin–orbit coupling is left out, which can move the gradients at and beside Pb and U. In our tests it moved some heavy elements' by next to nothing, and Bi's in Bi₂Se₃ by over half.", "We haven't compared a gradient at Pb with measurement, so the known error doesn't cover it.", "The remaining notes are on the crystal's structure and ground state.", "Without spin–orbit coupling, the gap in r²SCAN+rVV10 of a compound of Pb, Bi or Po can be far wider than the real one, as it is in PbTe and Bi₂Te₃.", "With spin–orbit coupling a gap in r²SCAN+rVV10 is usually too narrow, so it needn't be nearer the real one than the gap without."], "structure": {"cell": {"a": 7.479, "b": 12.536, "c": 7.124, "beta": 110.88}, "sites": [["Na", "4g", 0, 0.1788, 0], ["Pb", "4h", 0, 0.3323, 0.5], ["U", "2c", 0, 0, 0.5], ["Se", "4i", 0.2112, 0, 0.266], ["Se", "8j", 0.2325, 0.1515, 0.7379]], "relaxed_in": "r²SCAN+rVV10", "starting_structure": "a calculated one from the Alexandria database"}, "values": {"sites": {"Na": {"Vzz_1e21_V_per_m2": 0.189, "asymmetry": 0.74, "Vzz_axis": "at 87° to its shortest bond (to Se)", "isotope": "23Na", "quadrupole_coupling_size_MHz": 0.474, "highest_NQR_line_MHz": 0.258}, "Pb": {"Vzz_1e21_V_per_m2": 6.66, "asymmetry": 0.34}, "U": {"Vzz_1e21_V_per_m2": null}, "Se1": {"Vzz_1e21_V_per_m2": -6.8, "asymmetry": 0.35}, "Se2": {"Vzz_1e21_V_per_m2": -7.13, "asymmetry": 0.36}}}, "ground_state": {"method": "r²SCAN+rVV10", "program": "dft", "energy_above_hull_meV_per_atom": 64, "magnetic_order": "none"}, "notes_on_the_results": {"notes": ["In 10²¹ V/m², Vzz comes out as −6.42 (asymmetry 0.59) at U. That isn't given as a value, since the f shell may be partly filled, and this calculation can't be relied on for which of its orbitals are filled."]}, "run_times": {"this_property": ["r²SCAN+rVV10 single point with electric field gradients (11 atoms, 120 k-points): 13 s on 16 vCPUs (Intel Xeon)."]}}